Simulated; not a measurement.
{"material": "amorphous Sc₀.₈Sm₀.₂O₀.₉₁N₀.₃₉ on 4H-SiC", "family": "amorphous insulators on GaN and silicon carbide", "design": {"channel": "4H-SiC", "host": "Sc", "guest": "Sm", "share": 0.2, "nitrogen": 0.3}, "what": "one periodic stack of amorphous Sc₀.₈Sm₀.₂O₀.₉₁N₀.₃₉ and 4H-SiC(0001), with two interfaces", "formula": "Sc36Sm9C120H24N21O48Si120", "method": "Quenched from the melt with the learned potential PET-MAD, and partly relaxed in r²SCAN (our DFT code) with the channel's inner planes held. The barriers use this stack's line-up, HSE06 edges for the channel, and dielectric-dependent PBE0 edges for the vibrating glass. The channel is two mirrored halves, whose backs are capped with hydrogen and face each other across a gap.", "check_against_measurements": {"summary": "Barriers for holes were compared with 18 photoemission values from three groups, mostly of simple oxides on GaN. A change of insulator within one group's values was 0.63 eV off, against 1.03 eV for predicting no change, but among the metal oxides alone it was hardly better than predicting no change. Barriers for electrons failed the same check (1.6 eV off, no better than no change), and oxynitrides, the interface's own dipole and the other properties are unchecked.", "properties": {"barrier for holes": {"bar": "missed, with an error in a change of 0.63 eV, where 0.5 was allowed and predicting no change gives 1.03", "least_change_taken_as_resolved": "0.65 eV"}}, "failed": {"barrier for electrons": "an error in a change of 1.63 eV, against a bar of 0.50 and 1.60 for predicting no change"}}, "known_limit": "Against 12 measured cases on GaN and SiC, ten of this method's conduction edges were within about 0.8 eV, as often high as low. MgO's was about 3 eV too low, and that of an oxide of Al and Ti 1.5 eV too high. So a change in the barrier for electrons between insulators was no better than predicting none. Where our DFT code holds a lanthanide's 4f shell in the core, it uses pslibrary's PAW files with an added f projector. That projector was set by agreement with VASP, so a repeat in VASP isn't wholly independent.", "caveats": ["The learned potential treated Sm as Y. DFT has Sm with its 4f shell in the core, so the edges leave out any 4f levels.", "By our own rule, a cell is partly crystallised if its cations' strongest Bragg peak is over half a perfect crystal's. Glassy ones have 0.15 to 0.4 of it, and some lie between.", "The hybrid's gaps of these glasses can miss those of real films by about 2 eV either way. Silica's is 9.9 eV against a measured 8.9 (Afanas'ev and Stesmans, 2000), and MgO's barriers on GaN are 2.3 eV for holes and 0.1 for electrons, against a measured 1.2 and 2.8 (Supardan and colleagues, 2019)."], "quench_ps": 13.8, "partly_crystallised": false, "strongest_bragg_peak_of_the_cations": 0.281, "barriers_ev": {"electrons": 0.005, "holes": 0.67}, "r2scan_gap_at_one_k_point_ev": 1.156, "largest_force_left_ev_angstrom": 0.081, "structure_from_learned_potential": {"lattice_angstrom": [[9.228, 5.328, 0.0], [-9.228, 5.328, 0.0], [0.0, 0.0, 46.641]], "sites_fractional": [["Si", 0.9997, 0.4971, 0.5895], ["Si", 0.1704, 0.8331, 0.5897], ["Si", 0.0006, 0.9997, 0.5889], ["Si", 0.165, 0.3316, 0.5897], ["Si", 0.3368, 0.6656, 0.5876], ["Si", 0.3366, 0.166, 0.5886], ["Si", 0.498, 0.497, 0.5875], ["Si", 0.6654, 0.8341, 0.5857], ["Si", 0.4993, 0.9992, 0.5874], ["Si", 0.6652, 0.3352, 0.5878], ["Si", 0.8329, 0.6681, 0.5874], ["Si", 0.832, 0.1662, 0.5865], ["C", 0.1673, 0.6653, 0.5757], ["C", 0.3329, 0.9989, 0.5745], ["C", 0.1683, 0.1664, 0.5758], ["C", 0.3319, 0.4971, 0.5746], ["C", 0.499, 0.8337, 0.5733], ["C", 0.4994, 0.3327, 0.574], ["C", 0.6652, 0.6655, 0.5741], ["C", 0.8346, 0.0002, 0.5739], ["C", 0.6654, 0.1677, 0.5744], ["C", 0.834, 0.5006, 0.5749], ["C", 0.0026, 0.8334, 0.5753], ["C", 0.0, 0.3325, 0.5745], ["Si", 0.1665, 0.6665, 0.5344], ["Si", 0.3328, 0.9995, 0.5339], ["Si", 0.167, 0.1668, 0.5344], ["Si", 0.3326, 0.4991, 0.5339], ["Si", 0.4994, 0.8334, 0.5332], ["Si", 0.4996, 0.3331, 0.5336], ["Si", 0.6663, 0.6661, 0.5335], ["Si", 0.834, 0.0003, 0.5334], ["Si", 0.6663, 0.1671, 0.5336], ["Si", 0.8337, 0.5001, 0.534], ["Si", 0.0009, 0.8335, 0.5342], ["Si", 0.0004, 0.3335, 0.5339], ["C", 0.1667, 0.5, 0.5202], ["C", 0.3333, 0.8333, 0.5202], ["C", 0.1667, 1.0, 0.5202], ["C", 0.3333, 0.3333, 0.5202], ["C", 0.5, 0.6667, 0.5202], ["C", 0.5, 0.1667, 0.5202], ["C", 0.6667, 0.5, 0.5202], ["C", 0.8333, 0.8333, 0.5202], ["C", 0.6667, 1.0, 0.5202], ["C", 0.8333, 0.3333, 0.5202], ["C", 0.0, 0.6667, 0.5202], ["C", 0.0, 0.1667, 0.5202], ["Si", 0.1667, 0.5, 0.4796], ["Si", 0.3333, 0.8333, 0.4796], ["Si", 0.1667, 1.0, 0.4796], ["Si", 0.3333, 0.3333, 0.4796], ["Si", 0.5, 0.6667, 0.4796], ["Si", 0.5, 0.1667, 0.4796], ["Si", 0.6667, 0.5, 0.4796], ["Si", 0.8333, 0.8333, 0.4796], ["Si", 0.6667, 1.0, 0.4796], ["Si", 0.8333, 0.3333, 0.4796], ["Si", 0.0, 0.6667, 0.4796], ["Si", 0.0, 0.1667, 0.4796], ["C", 0.1667, 0.6667, 0.4661], ["C", 0.3333, 0.0, 0.4661], ["C", 0.1667, 0.1667, 0.4661], ["C", 0.3333, 0.5, 0.4661], ["C", 0.5, 0.8333, 0.4661], ["C", 0.5, 0.3333, 0.4661], ["C", 0.6667, 0.6667, 0.4661], ["C", 0.8333, 0.0, 0.4661], ["C", 0.6667, 0.1667, 0.4661], ["C", 0.8333, 0.5, 0.4661], ["C", 0.0, 0.8333, 0.4661], ["C", 0.0, 0.3333, 0.4661], ["Si", 0.1667, 0.6667, 0.4256], ["Si", 0.3333, 0.0, 0.4256], ["Si", 0.1667, 0.1667, 0.4256], ["Si", 0.3333, 0.5, 0.4256], ["Si", 0.5, 0.8333, 0.4256], ["Si", 0.5, 0.3333, 0.4256], ["Si", 0.6667, 0.6667, 0.4256], ["Si", 0.8333, 0.0, 0.4256], ["Si", 0.6667, 0.1667, 0.4256], ["Si", 0.8333, 0.5, 0.4256], ["Si", 0.0, 0.8333, 0.4256], ["Si", 0.0, 0.3333, 0.4256], ["C", 1.0, 0.5, 0.4122], ["C", 0.1667, 0.8333, 0.4122], ["C", 0.0, 0.0, 0.4122], ["C", 0.1667, 0.3333, 0.4122], ["C", 0.3333, 0.6667, 0.4122], ["C", 0.3333, 0.1667, 0.4122], ["C", 0.5, 0.5, 0.4122], ["C", 0.6667, 0.8333, 0.4122], ["C", 0.5, 1.0, 0.4122], ["C", 0.6667, 0.3333, 0.4122], ["C", 0.8333, 0.6667, 0.4122], ["C", 0.8333, 0.1667, 0.4122], ["Si", 1.0, 0.5, 0.3716], ["Si", 0.1667, 0.8333, 0.3716], ["Si", 0.0, 0.0, 0.3716], ["Si", 0.1667, 0.3333, 0.3716], ["Si", 0.3333, 0.6667, 0.3716], ["Si", 0.3333, 0.1667, 0.3716], ["Si", 0.5, 0.5, 0.3716], ["Si", 0.6667, 0.8333, 0.3716], ["Si", 0.5, 1.0, 0.3716], ["Si", 0.6667, 0.3333, 0.3716], ["Si", 0.8333, 0.6667, 0.3716], ["Si", 0.8333, 0.1667, 0.3716], ["C", 0.1667, 0.6667, 0.3581], ["C", 0.3333, 0.0, 0.3581], ["C", 0.1667, 0.1667, 0.3581], ["C", 0.3333, 0.5, 0.3581], ["C", 0.5, 0.8333, 0.3581], ["C", 0.5, 0.3333, 0.3581], ["C", 0.6667, 0.6667, 0.3581], ["C", 0.8333, 0.0, 0.3581], ["C", 0.6667, 0.1667, 0.3581], ["C", 0.8333, 0.5, 0.3581], ["C", 0.0, 0.8333, 0.3581], ["C", 0.0, 0.3333, 0.3581], ["H", 0.1667, 0.6667, 0.3352], ["H", 0.3333, 0.0, 0.3352], ["H", 0.1667, 0.1667, 0.3352], ["H", 0.3333, 0.5, 0.3352], ["H", 0.5, 0.8333, 0.3352], ["H", 0.5, 0.3333, 0.3352], ["H", 0.6667, 0.6667, 0.3352], ["H", 0.8333, 0.0, 0.3352], ["H", 0.6667, 0.1667, 0.3352], ["H", 0.8333, 0.5, 0.3352], ["H", 0.0, 0.8333, 0.3352], ["H", 0.0, 0.3333, 0.3352], ["Si", 0.0004, 0.5026, 0.001], ["Si", 0.1673, 0.8353, 0.0015], ["Si", 0.0009, 0.0022, 0.999], ["Si", 0.1655, 0.3362, 0.997], ["Si", 0.3296, 0.6681, 1.0], ["Si", 0.3313, 0.166, 0.9995], ["Si", 0.4983, 0.5014, 0.9977], ["Si", 0.6621, 0.8341, 0.9977], ["Si", 0.5009, 0.9989, 0.001], ["Si", 0.6657, 0.3346, 0.0066], ["Si", 0.8351, 0.6724, 0.9983], ["Si", 0.8327, 0.168, 0.9987], ["C", 0.1643, 0.6678, 0.0145], ["C", 0.3354, 0.0029, 0.0136], ["C", 0.1671, 0.1693, 0.0124], ["C", 0.3313, 0.5002, 0.0126], ["C", 0.4987, 0.8335, 0.0138], ["C", 0.4972, 0.3328, 0.0131], ["C", 0.6662, 0.6686, 0.0124], ["C", 0.8325, 0.0013, 0.0121], ["C", 0.6673, 0.1674, 0.0137], ["C", 0.8327, 0.503, 0.0136], ["C", 0.0003, 0.8364, 0.0135], ["C", 0.9986, 0.3337, 0.0127], ["Si", 0.1666, 0.6666, 0.0544], ["Si", 0.3335, 0.0004, 0.0541], ["Si", 0.1666, 0.1672, 0.0533], ["Si", 0.333, 0.5001, 0.0531], ["Si", 0.4998, 0.8326, 0.0539], ["Si", 0.4988, 0.3334, 0.0544], ["Si", 0.6664, 0.6677, 0.053], ["Si", 0.8334, 1.0, 0.0532], ["Si", 0.6671, 0.1663, 0.0548], ["Si", 0.8335, 0.5012, 0.0546], ["Si", 0.9994, 0.8341, 0.0539], ["Si", 0.0004, 0.3331, 0.0535], ["C", 0.1667, 0.5, 0.0674], ["C", 0.3333, 0.8333, 0.0674], ["C", 0.1667, 1.0, 0.0674], ["C", 0.3333, 0.3333, 0.0674], ["C", 0.5, 0.6667, 0.0674], ["C", 0.5, 0.1667, 0.0674], ["C", 0.6667, 0.5, 0.0674], ["C", 0.8333, 0.8333, 0.0674], ["C", 0.6667, 1.0, 0.0674], ["C", 0.8333, 0.3333, 0.0674], ["C", 0.0, 0.6667, 0.0674], ["C", 0.0, 0.1667, 0.0674], ["Si", 0.1667, 0.5, 0.108], ["Si", 0.3333, 0.8333, 0.108], ["Si", 0.1667, 1.0, 0.108], ["Si", 0.3333, 0.3333, 0.108], ["Si", 0.5, 0.6667, 0.108], ["Si", 0.5, 0.1667, 0.108], ["Si", 0.6667, 0.5, 0.108], ["Si", 0.8333, 0.8333, 0.108], ["Si", 0.6667, 1.0, 0.108], ["Si", 0.8333, 0.3333, 0.108], ["Si", 0.0, 0.6667, 0.108], ["Si", 0.0, 0.1667, 0.108], ["C", 0.1667, 0.6667, 0.1215], ["C", 0.3333, 0.0, 0.1215], ["C", 0.1667, 0.1667, 0.1215], ["C", 0.3333, 0.5, 0.1215], ["C", 0.5, 0.8333, 0.1215], ["C", 0.5, 0.3333, 0.1215], ["C", 0.6667, 0.6667, 0.1215], ["C", 0.8333, 0.0, 0.1215], ["C", 0.6667, 0.1667, 0.1215], ["C", 0.8333, 0.5, 0.1215], ["C", 0.0, 0.8333, 0.1215], ["C", 0.0, 0.3333, 0.1215], ["Si", 0.1667, 0.6667, 0.162], ["Si", 0.3333, 0.0, 0.162], ["Si", 0.1667, 0.1667, 0.162], ["Si", 0.3333, 0.5, 0.162], ["Si", 0.5, 0.8333, 0.162], ["Si", 0.5, 0.3333, 0.162], ["Si", 0.6667, 0.6667, 0.162], ["Si", 0.8333, 0.0, 0.162], ["Si", 0.6667, 0.1667, 0.162], ["Si", 0.8333, 0.5, 0.162], ["Si", 0.0, 0.8333, 0.162], ["Si", 0.0, 0.3333, 0.162], ["C", 1.0, 0.5, 0.1753], ["C", 0.1667, 0.8333, 0.1753], ["C", 0.0, 0.0, 0.1753], ["C", 0.1667, 0.3333, 0.1753], ["C", 0.3333, 0.6667, 0.1753], ["C", 0.3333, 0.1667, 0.1753], ["C", 0.5, 0.5, 0.1753], ["C", 0.6667, 0.8333, 0.1753], ["C", 0.5, 1.0, 0.1753], ["C", 0.6667, 0.3333, 0.1753], ["C", 0.8333, 0.6667, 0.1753], ["C", 0.8333, 0.1667, 0.1753], ["Si", 1.0, 0.5, 0.2159], ["Si", 0.1667, 0.8333, 0.2159], ["Si", 0.0, 0.0, 0.2159], ["Si", 0.1667, 0.3333, 0.2159], ["Si", 0.3333, 0.6667, 0.2159], ["Si", 0.3333, 0.1667, 0.2159], ["Si", 0.5, 0.5, 0.2159], ["Si", 0.6667, 0.8333, 0.2159], ["Si", 0.5, 1.0, 0.2159], ["Si", 0.6667, 0.3333, 0.2159], ["Si", 0.8333, 0.6667, 0.2159], ["Si", 0.8333, 0.1667, 0.2159], ["C", 0.1667, 0.6667, 0.2295], ["C", 0.3333, 0.0, 0.2295], ["C", 0.1667, 0.1667, 0.2295], ["C", 0.3333, 0.5, 0.2295], ["C", 0.5, 0.8333, 0.2295], ["C", 0.5, 0.3333, 0.2295], ["C", 0.6667, 0.6667, 0.2295], ["C", 0.8333, 0.0, 0.2295], ["C", 0.6667, 0.1667, 0.2295], ["C", 0.8333, 0.5, 0.2295], ["C", 0.0, 0.8333, 0.2295], ["C", 0.0, 0.3333, 0.2295], ["H", 0.1667, 0.6667, 0.2524], ["H", 0.3333, 0.0, 0.2524], ["H", 0.1667, 0.1667, 0.2524], ["H", 0.3333, 0.5, 0.2524], ["H", 0.5, 0.8333, 0.2524], ["H", 0.5, 0.3333, 0.2524], ["H", 0.6667, 0.6667, 0.2524], ["H", 0.8333, 0.0, 0.2524], ["H", 0.6667, 0.1667, 0.2524], ["H", 0.8333, 0.5, 0.2524], ["H", 0.0, 0.8333, 0.2524], ["H", 0.0, 0.3333, 0.2524], ["N", 0.8176, 0.2725, 0.7411], ["Sm", 0.4576, 0.643, 0.9372], ["Sc", 0.4198, 0.8506, 0.7074], ["O", 0.0966, 0.5435, 0.9066], ["Sc", 0.8209, 0.8385, 0.9406], ["O", 0.7166, 0.8439, 0.6699], ["O", 0.8225, 0.2042, 0.903], ["Sc", 0.4975, 0.5466, 0.8212], ["O", 0.6604, 0.349, 0.6233], ["O", 0.8812, 0.09, 0.7885], ["Sc", 0.7454, 0.5706, 0.8783], ["O", 0.3582, 0.1753, 0.6792], ["N", 0.6808, 0.6635, 0.9115], ["O", 0.5504, 0.5198, 0.6779], ["Sc", 0.0621, 0.5458, 0.8656], ["O", 0.9065, 0.6781, 0.6761], ["O", 0.2347, 0.336, 0.7193], ["O", 0.0555, 0.4557, 0.6813], ["O", 0.3787, 0.3174, 0.833], ["Sc", 0.0425, 0.6837, 0.774], ["Sc", 0.6973, 0.1782, 0.702], ["O", 0.0086, 0.976, 0.6936], ["N", 0.9309, 0.5871, 0.7359], ["N", 0.2463, 0.4524, 0.787], ["Sc", 0.3465, 0.9923, 0.7673], ["O", 0.5027, 0.8206, 0.9022], ["Sc", 0.2281, 0.1613, 0.8577], ["O", 0.9485, 0.6582, 0.8568], ["O", 0.5192, 0.0836, 0.9109], ["Sc", 0.3511, 0.0087, 0.652], ["O", 0.1806, 0.8439, 0.9667], ["Sm", 0.0521, 0.7998, 0.7118], ["N", 0.2201, 0.083, 0.751], ["N", 0.5582, 0.1565, 0.7832], ["Sc", 0.9893, 0.3051, 0.6485], ["N", 0.2761, 0.7799, 0.7489], ["Sc", 0.1656, 0.1759, 0.94], ["O", 0.0156, 0.3401, 0.8514], ["O", 0.3545, 0.6663, 0.6228], ["Sc", 0.6773, 0.513, 0.9409], ["O", 0.4951, 0.4922, 0.6231], ["O", 0.7761, 0.7503, 0.7253], ["N", 0.6545, 0.8423, 0.9609], ["Sc", 0.8351, 0.5061, 0.6461], ["O", 0.6737, 0.3682, 0.8531], ["Sc", 0.0624, 0.988, 0.7884], ["O", 0.7031, 0.3712, 0.68], ["Sc", 0.535, 0.2735, 0.8191], ["N", 0.0601, 0.017, 0.8336], ["Sc", 0.3679, 0.8955, 0.8832], ["Sm", 0.0409, 0.681, 0.9344], ["Sc", 0.5017, 0.3389, 0.6519], ["O", 0.4623, 0.5843, 0.7436], ["O", 0.8188, 0.9685, 0.9094], ["O", 0.828, 0.6706, 0.6231], ["Sc", 0.8939, 0.8425, 0.6524], ["O", 0.2231, 0.8725, 0.9118], ["O", 0.5275, 0.0251, 0.6769], ["Sc", 0.6825, 0.2658, 0.8901], ["O", 0.1898, 0.8906, 0.7978], ["O", 0.1889, 0.8385, 0.6254], ["Sc", 0.7325, 0.5432, 0.7059], ["O", 0.6571, 0.8363, 0.6208], ["O", 0.358, 0.1684, 0.6238], ["N", 0.9254, 0.4941, 0.7969], ["N", 0.6105, 0.4681, 0.7964], ["N", 0.8922, 0.7675, 0.7899], ["Sc", 0.7887, 0.9303, 0.7079], ["Sc", 0.6668, 0.8091, 0.882], ["O", 0.7525, 0.989, 0.855], ["Sm", 0.0159, 0.333, 0.8041], ["O", 0.606, 0.4416, 0.7395], ["O", 0.2382, 0.8446, 0.6841], ["N", 0.4979, 0.4883, 0.9619], ["Sm", 0.7766, 0.8821, 0.8176], ["O", 0.3213, 0.6743, 0.9657], ["Sc", 0.6713, 0.0046, 0.6476], ["O", 0.83, 0.1405, 0.6785], ["Sc", 0.9251, 0.135, 0.8763], ["O", 0.3156, 0.0293, 0.8584], ["Sc", 0.1338, 0.8575, 0.8397], ["N", 0.9942, 0.4874, 0.6266], ["O", 0.5022, 0.9984, 0.6228], ["Sc", 0.6673, 0.018, 0.933], ["N", 0.1507, 0.3266, 0.9603], ["Sc", 0.7061, 0.0848, 0.7649], ["O", 0.8231, 0.1605, 0.622], ["O", 0.1525, 0.3281, 0.6247], ["Sc", 0.3764, 0.6646, 0.7716], ["Sc", 0.81, 0.5848, 0.8183], ["O", 0.992, 0.9911, 0.6238], ["O", 0.9974, 0.5096, 0.9662], ["Sc", 0.2032, 0.1428, 0.7073], ["Sc", 0.4028, 0.5238, 0.7039], ["O", 0.8159, 0.1694, 0.9635], ["Sm", 0.032, 0.4469, 0.7264], ["N", 0.7791, 0.4501, 0.9111], ["N", 0.3925, 0.6784, 0.682], ["Sm", 0.1962, 0.6552, 0.6543], ["O", 0.325, 0.1547, 0.9633], ["N", 0.569, 0.7305, 0.7935], ["O", 0.2331, 0.7383, 0.8553], ["N", 0.8516, 0.6778, 0.962], ["Sc", 0.522, 0.6663, 0.6481], ["Sc", 0.3533, 0.0006, 0.9429], ["Sm", 0.9833, 0.3527, 0.9353], ["O", 0.1304, 0.1829, 0.8961], ["O", 0.5122, 0.0067, 0.9659], ["O", 0.0065, 0.0038, 0.9632], ["Sc", 0.7377, 0.3886, 0.764], ["Sc", 0.6737, 0.655, 0.7634], ["N", 0.6316, 0.9706, 0.7272], ["Sm", 0.3552, 0.35, 0.762], ["N", 0.6733, 0.6709, 0.848]]}, "structure_after_r2scan": {"lattice_angstrom": [[9.228, 5.328, 0.0], [-9.228, 5.328, 0.0], [0.0, 0.0, 46.641]], "sites_fractional": [["Si", 0.9993, 0.4954, 0.5893], ["Si", 0.1706, 0.8336, 0.5895], ["Si", 0.0003, 0.999, 0.5886], ["Si", 0.1659, 0.3311, 0.5892], ["Si", 0.3383, 0.6651, 0.5873], ["Si", 0.3365, 0.1653, 0.5881], ["Si", 0.498, 0.4963, 0.587], ["Si", 0.6654, 0.8337, 0.5854], ["Si", 0.5, 0.9984, 0.5871], ["Si", 0.6651, 0.3342, 0.5874], ["Si", 0.8331, 0.6679, 0.5874], ["Si", 0.8322, 0.1652, 0.5862], ["C", 0.1679, 0.665, 0.5759], ["C", 0.3335, 0.9985, 0.5743], ["C", 0.1683, 0.1656, 0.5755], ["C", 0.3322, 0.4966, 0.5742], ["C", 0.4994, 0.8332, 0.5729], ["C", 0.4996, 0.332, 0.5737], ["C", 0.6656, 0.6653, 0.574], ["C", 0.8346, 0.9995, 0.5736], ["C", 0.6659, 0.1673, 0.5742], ["C", 0.8341, 0.5004, 0.5748], ["C", 0.0025, 0.833, 0.5751], ["C", 0.0003, 0.3315, 0.5743], ["Si", 0.1666, 0.6663, 0.5345], ["Si", 0.3329, 0.9994, 0.5339], ["Si", 0.167, 0.1665, 0.5344], ["Si", 0.3326, 0.4989, 0.5338], ["Si", 0.4994, 0.8333, 0.5331], ["Si", 0.4996, 0.3329, 0.5335], ["Si", 0.6663, 0.6661, 0.5335], ["Si", 0.834, 0.0001, 0.5334], ["Si", 0.6663, 0.167, 0.5336], ["Si", 0.8337, 0.5001, 0.534], ["Si", 0.0009, 0.8333, 0.5342], ["Si", 0.0003, 0.3333, 0.5339], ["C", 0.1667, 0.5, 0.5202], ["C", 0.3333, 0.8333, 0.5202], ["C", 0.1667, 1.0, 0.5202], ["C", 0.3333, 0.3333, 0.5202], ["C", 0.5, 0.6667, 0.5202], ["C", 0.5, 0.1667, 0.5202], ["C", 0.6667, 0.5, 0.5202], ["C", 0.8333, 0.8333, 0.5202], ["C", 0.6667, 1.0, 0.5202], ["C", 0.8333, 0.3333, 0.5202], ["C", 0.0, 0.6667, 0.5202], ["C", 0.0, 0.1667, 0.5202], ["Si", 0.1667, 0.5, 0.4796], ["Si", 0.3333, 0.8333, 0.4796], ["Si", 0.1667, 1.0, 0.4796], ["Si", 0.3333, 0.3333, 0.4796], ["Si", 0.5, 0.6667, 0.4796], ["Si", 0.5, 0.1667, 0.4796], ["Si", 0.6667, 0.5, 0.4796], ["Si", 0.8333, 0.8333, 0.4796], ["Si", 0.6667, 1.0, 0.4796], ["Si", 0.8333, 0.3333, 0.4796], ["Si", 0.0, 0.6667, 0.4796], ["Si", 0.0, 0.1667, 0.4796], ["C", 0.1667, 0.6667, 0.4661], ["C", 0.3333, 0.0, 0.4661], ["C", 0.1667, 0.1667, 0.4661], ["C", 0.3333, 0.5, 0.4661], ["C", 0.5, 0.8333, 0.4661], ["C", 0.5, 0.3333, 0.4661], ["C", 0.6667, 0.6667, 0.4661], ["C", 0.8333, 0.0, 0.4661], ["C", 0.6667, 0.1667, 0.4661], ["C", 0.8333, 0.5, 0.4661], ["C", 0.0, 0.8333, 0.4661], ["C", 0.0, 0.3333, 0.4661], ["Si", 0.1667, 0.6667, 0.4256], ["Si", 0.3333, 0.0, 0.4256], ["Si", 0.1667, 0.1667, 0.4256], ["Si", 0.3333, 0.5, 0.4256], ["Si", 0.5, 0.8333, 0.4256], ["Si", 0.5, 0.3333, 0.4256], ["Si", 0.6667, 0.6667, 0.4256], ["Si", 0.8333, 0.0, 0.4256], ["Si", 0.6667, 0.1667, 0.4256], ["Si", 0.8333, 0.5, 0.4256], ["Si", 0.0, 0.8333, 0.4256], ["Si", 0.0, 0.3333, 0.4256], ["C", 1.0, 0.5, 0.4122], ["C", 0.1667, 0.8333, 0.4122], ["C", 0.0, 0.0, 0.4122], ["C", 0.1667, 0.3333, 0.4122], ["C", 0.3333, 0.6667, 0.4122], ["C", 0.3333, 0.1667, 0.4122], ["C", 0.5, 0.5, 0.4122], ["C", 0.6667, 0.8333, 0.4122], ["C", 0.5, 1.0, 0.4122], ["C", 0.6667, 0.3333, 0.4122], ["C", 0.8333, 0.6667, 0.4122], ["C", 0.8333, 0.1667, 0.4122], ["Si", 1.0, 0.5, 0.3716], ["Si", 0.1667, 0.8333, 0.3716], ["Si", 0.0, 0.0, 0.3716], ["Si", 0.1667, 0.3333, 0.3716], ["Si", 0.3333, 0.6667, 0.3716], ["Si", 0.3333, 0.1667, 0.3716], ["Si", 0.5, 0.5, 0.3716], ["Si", 0.6667, 0.8333, 0.3716], ["Si", 0.5, 1.0, 0.3716], ["Si", 0.6667, 0.3333, 0.3716], ["Si", 0.8333, 0.6667, 0.3716], ["Si", 0.8333, 0.1667, 0.3716], ["C", 0.1667, 0.6667, 0.3581], ["C", 0.3333, 0.0, 0.3581], ["C", 0.1667, 0.1667, 0.3581], ["C", 0.3333, 0.5, 0.3581], ["C", 0.5, 0.8333, 0.3581], ["C", 0.5, 0.3333, 0.3581], ["C", 0.6667, 0.6667, 0.3581], ["C", 0.8333, 0.0, 0.3581], ["C", 0.6667, 0.1667, 0.3581], ["C", 0.8333, 0.5, 0.3581], ["C", 0.0, 0.8333, 0.3581], ["C", 0.0, 0.3333, 0.3581], ["H", 0.1667, 0.6667, 0.3352], ["H", 0.3333, 0.0, 0.3352], ["H", 0.1667, 0.1667, 0.3352], ["H", 0.3333, 0.5, 0.3352], ["H", 0.5, 0.8333, 0.3352], ["H", 0.5, 0.3333, 0.3352], ["H", 0.6667, 0.6667, 0.3352], ["H", 0.8333, 0.0, 0.3352], ["H", 0.6667, 0.1667, 0.3352], ["H", 0.8333, 0.5, 0.3352], ["H", 0.0, 0.8333, 0.3352], ["H", 0.0, 0.3333, 0.3352], ["Si", 0.0011, 0.5019, 0.001], ["Si", 0.1676, 0.8349, 0.0012], ["Si", 0.001, 0.001, 0.9992], ["Si", 0.168, 0.3359, 0.9969], ["Si", 0.3295, 0.6683, 1.0], ["Si", 0.3317, 0.1648, 0.9995], ["Si", 0.5002, 0.501, 0.9975], ["Si", 0.6614, 0.833, 0.9976], ["Si", 0.5008, 0.998, 0.001], ["Si", 0.666, 0.3334, 0.0081], ["Si", 0.8349, 0.6715, 0.9985], ["Si", 0.833, 0.1668, 0.9988], ["C", 0.1644, 0.6676, 0.0145], ["C", 0.3357, 0.0021, 0.0136], ["C", 0.1675, 0.1683, 0.0123], ["C", 0.3329, 0.5008, 0.0124], ["C", 0.4986, 0.833, 0.0138], ["C", 0.4975, 0.3319, 0.013], ["C", 0.6664, 0.6682, 0.0124], ["C", 0.8325, 0.0002, 0.012], ["C", 0.6675, 0.1663, 0.0138], ["C", 0.833, 0.502, 0.0135], ["C", 0.0009, 0.8357, 0.0135], ["C", 0.9996, 0.3331, 0.0124], ["Si", 0.1666, 0.6666, 0.0543], ["Si", 0.3333, 0.0, 0.0541], ["Si", 0.1665, 0.1668, 0.0533], ["Si", 0.3332, 0.5003, 0.053], ["Si", 0.4996, 0.8324, 0.0538], ["Si", 0.4986, 0.3331, 0.0545], ["Si", 0.6663, 0.6678, 0.0529], ["Si", 0.8334, 0.9996, 0.0531], ["Si", 0.667, 0.1659, 0.0549], ["Si", 0.8336, 0.5011, 0.0548], ["Si", 0.9995, 0.834, 0.0537], ["Si", 0.0008, 0.3329, 0.0533], ["C", 0.1667, 0.5, 0.0674], ["C", 0.3333, 0.8333, 0.0674], ["C", 0.1667, 1.0, 0.0674], ["C", 0.3333, 0.3333, 0.0674], ["C", 0.5, 0.6667, 0.0674], ["C", 0.5, 0.1667, 0.0674], ["C", 0.6667, 0.5, 0.0674], ["C", 0.8333, 0.8333, 0.0674], ["C", 0.6667, 1.0, 0.0674], ["C", 0.8333, 0.3333, 0.0674], ["C", 0.0, 0.6667, 0.0674], ["C", 0.0, 0.1667, 0.0674], ["Si", 0.1667, 0.5, 0.108], ["Si", 0.3333, 0.8333, 0.108], ["Si", 0.1667, 1.0, 0.108], ["Si", 0.3333, 0.3333, 0.108], ["Si", 0.5, 0.6667, 0.108], ["Si", 0.5, 0.1667, 0.108], ["Si", 0.6667, 0.5, 0.108], ["Si", 0.8333, 0.8333, 0.108], ["Si", 0.6667, 1.0, 0.108], ["Si", 0.8333, 0.3333, 0.108], ["Si", 0.0, 0.6667, 0.108], ["Si", 0.0, 0.1667, 0.108], ["C", 0.1667, 0.6667, 0.1215], ["C", 0.3333, 0.0, 0.1215], ["C", 0.1667, 0.1667, 0.1215], ["C", 0.3333, 0.5, 0.1215], ["C", 0.5, 0.8333, 0.1215], ["C", 0.5, 0.3333, 0.1215], ["C", 0.6667, 0.6667, 0.1215], ["C", 0.8333, 0.0, 0.1215], ["C", 0.6667, 0.1667, 0.1215], ["C", 0.8333, 0.5, 0.1215], ["C", 0.0, 0.8333, 0.1215], ["C", 0.0, 0.3333, 0.1215], ["Si", 0.1667, 0.6667, 0.162], ["Si", 0.3333, 0.0, 0.162], ["Si", 0.1667, 0.1667, 0.162], ["Si", 0.3333, 0.5, 0.162], ["Si", 0.5, 0.8333, 0.162], ["Si", 0.5, 0.3333, 0.162], ["Si", 0.6667, 0.6667, 0.162], ["Si", 0.8333, 0.0, 0.162], ["Si", 0.6667, 0.1667, 0.162], ["Si", 0.8333, 0.5, 0.162], ["Si", 0.0, 0.8333, 0.162], ["Si", 0.0, 0.3333, 0.162], ["C", 1.0, 0.5, 0.1753], ["C", 0.1667, 0.8333, 0.1753], ["C", 0.0, 0.0, 0.1753], ["C", 0.1667, 0.3333, 0.1753], ["C", 0.3333, 0.6667, 0.1753], ["C", 0.3333, 0.1667, 0.1753], ["C", 0.5, 0.5, 0.1753], ["C", 0.6667, 0.8333, 0.1753], ["C", 0.5, 1.0, 0.1753], ["C", 0.6667, 0.3333, 0.1753], ["C", 0.8333, 0.6667, 0.1753], ["C", 0.8333, 0.1667, 0.1753], ["Si", 1.0, 0.5, 0.2159], ["Si", 0.1667, 0.8333, 0.2159], ["Si", 0.0, 0.0, 0.2159], ["Si", 0.1667, 0.3333, 0.2159], ["Si", 0.3333, 0.6667, 0.2159], ["Si", 0.3333, 0.1667, 0.2159], ["Si", 0.5, 0.5, 0.2159], ["Si", 0.6667, 0.8333, 0.2159], ["Si", 0.5, 1.0, 0.2159], ["Si", 0.6667, 0.3333, 0.2159], ["Si", 0.8333, 0.6667, 0.2159], ["Si", 0.8333, 0.1667, 0.2159], ["C", 0.1667, 0.6667, 0.2295], ["C", 0.3333, 0.0, 0.2295], ["C", 0.1667, 0.1667, 0.2295], ["C", 0.3333, 0.5, 0.2295], ["C", 0.5, 0.8333, 0.2295], ["C", 0.5, 0.3333, 0.2295], ["C", 0.6667, 0.6667, 0.2295], ["C", 0.8333, 0.0, 0.2295], ["C", 0.6667, 0.1667, 0.2295], ["C", 0.8333, 0.5, 0.2295], ["C", 0.0, 0.8333, 0.2295], ["C", 0.0, 0.3333, 0.2295], ["H", 0.1667, 0.6667, 0.2524], ["H", 0.3333, 0.0, 0.2524], ["H", 0.1667, 0.1667, 0.2524], ["H", 0.3333, 0.5, 0.2524], ["H", 0.5, 0.8333, 0.2524], ["H", 0.5, 0.3333, 0.2524], ["H", 0.6667, 0.6667, 0.2524], ["H", 0.8333, 0.0, 0.2524], ["H", 0.6667, 0.1667, 0.2524], ["H", 0.8333, 0.5, 0.2524], ["H", 0.0, 0.8333, 0.2524], ["H", 0.0, 0.3333, 0.2524], ["N", 0.8226, 0.2672, 0.7411], ["Sm", 0.4429, 0.6289, 0.9356], ["Sc", 0.4289, 0.851, 0.7065], ["O", 0.1177, 0.5495, 0.906], ["Sc", 0.8196, 0.8357, 0.9413], ["O", 0.7255, 0.839, 0.6691], ["O", 0.8194, 0.1953, 0.9027], ["Sc", 0.5106, 0.544, 0.8215], ["O", 0.6603, 0.3467, 0.6229], ["O", 0.8828, 0.0814, 0.786], ["Sc", 0.7544, 0.5691, 0.878], ["O", 0.3642, 0.175, 0.6784], ["N", 0.685, 0.6603, 0.911], ["O", 0.5607, 0.518, 0.6771], ["Sc", 0.0758, 0.5485, 0.8654], ["O", 0.9184, 0.6744, 0.6759], ["O", 0.2433, 0.3322, 0.7181], ["O", 0.064, 0.445, 0.6817], ["O", 0.3734, 0.3097, 0.8278], ["Sc", 0.0487, 0.6746, 0.7746], ["Sc", 0.707, 0.1792, 0.701], ["O", 0.0137, 0.9767, 0.6925], ["N", 0.933, 0.577, 0.737], ["N", 0.2264, 0.4497, 0.7801], ["Sc", 0.3501, 0.9853, 0.7673], ["O", 0.5121, 0.8261, 0.9014], ["Sc", 0.2343, 0.1621, 0.8564], ["O", 0.9572, 0.656, 0.857], ["O", 0.5215, 0.0852, 0.9108], ["Sc", 0.3571, 0.0084, 0.6515], ["O", 0.183, 0.8471, 0.9664], ["Sm", 0.0628, 0.801, 0.7141], ["N", 0.2207, 0.0713, 0.75], ["N", 0.56, 0.1508, 0.7826], ["Sc", 0.9923, 0.3009, 0.6481], ["N", 0.281, 0.7796, 0.7479], ["Sc", 0.1672, 0.1706, 0.9401], ["O", 0.0239, 0.34, 0.8529], ["O", 0.3595, 0.6651, 0.6223], ["Sc", 0.68, 0.5123, 0.9404], ["O", 0.4961, 0.4905, 0.6225], ["O", 0.7856, 0.7474, 0.7249], ["N", 0.6516, 0.8387, 0.9606], ["Sc", 0.8352, 0.5036, 0.6456], ["O", 0.674, 0.3664, 0.8533], ["Sc", 0.067, 0.9788, 0.7877], ["O", 0.7147, 0.3681, 0.6802], ["Sc", 0.5388, 0.2671, 0.8184], ["N", 0.0677, 0.0137, 0.8331], ["Sc", 0.3784, 0.902, 0.8827], ["Sm", 0.0428, 0.6824, 0.9332], ["Sc", 0.5016, 0.3372, 0.6504], ["O", 0.471, 0.5842, 0.743], ["O", 0.8295, 0.9663, 0.9093], ["O", 0.8295, 0.6701, 0.6231], ["Sc", 0.9082, 0.8435, 0.6526], ["O", 0.2305, 0.8794, 0.9106], ["O", 0.536, 0.0262, 0.6764], ["Sc", 0.6858, 0.2635, 0.8901], ["O", 0.1938, 0.8837, 0.7977], ["O", 0.188, 0.8414, 0.6252], ["Sc", 0.7434, 0.5404, 0.7054], ["O", 0.657, 0.8361, 0.6203], ["O", 0.3586, 0.1673, 0.6232], ["N", 0.9252, 0.4883, 0.7973], ["N", 0.6197, 0.4646, 0.796], ["N", 0.8991, 0.7607, 0.7888], ["Sc", 0.7951, 0.9264, 0.7068], ["Sc", 0.6753, 0.8107, 0.8823], ["O", 0.7605, 0.9902, 0.8554], ["Sm", 0.009, 0.3226, 0.8039], ["O", 0.6129, 0.4403, 0.7389], ["O", 0.2497, 0.85, 0.684], ["N", 0.5026, 0.4862, 0.9618], ["Sm", 0.7804, 0.8812, 0.8168], ["O", 0.3196, 0.6763, 0.9656], ["Sc", 0.6761, 0.0023, 0.6471], ["O", 0.8355, 0.1353, 0.6779], ["Sc", 0.9314, 0.1332, 0.8771], ["O", 0.3286, 0.0367, 0.857], ["Sc", 0.1434, 0.8584, 0.8399], ["N", 0.9915, 0.4818, 0.6263], ["O", 0.5045, 0.9969, 0.6224], ["Sc", 0.6668, 0.0149, 0.9337], ["N", 0.1606, 0.3272, 0.96], ["Sc", 0.7079, 0.0803, 0.7635], ["O", 0.8244, 0.1588, 0.6216], ["O", 0.1563, 0.3287, 0.6242], ["Sc", 0.3803, 0.662, 0.7699], ["Sc", 0.8171, 0.5801, 0.8183], ["O", 0.9919, 0.9911, 0.6235], ["O", 0.9974, 0.5087, 0.9662], ["Sc", 0.2097, 0.1396, 0.7062], ["Sc", 0.4146, 0.5212, 0.7034], ["O", 0.8154, 0.1658, 0.9636], ["Sm", 0.0524, 0.4351, 0.7283], ["N", 0.789, 0.4493, 0.9112], ["N", 0.4031, 0.678, 0.682], ["Sm", 0.1972, 0.6525, 0.6542], ["O", 0.3275, 0.155, 0.9633], ["N", 0.5667, 0.7164, 0.7936], ["O", 0.2452, 0.7427, 0.8548], ["N", 0.8491, 0.6753, 0.9622], ["Sc", 0.5294, 0.6653, 0.6475], ["Sc", 0.3563, 0.0021, 0.9428], ["Sm", 0.9887, 0.3517, 0.9344], ["O", 0.139, 0.1848, 0.896], ["O", 0.514, 0.0075, 0.9658], ["O", 0.0057, 0.0018, 0.9633], ["Sc", 0.7489, 0.3907, 0.763], ["Sc", 0.6789, 0.6483, 0.7624], ["N", 0.6384, 0.9672, 0.7263], ["Sm", 0.36, 0.3424, 0.7628], ["N", 0.6811, 0.6675, 0.8481]]}, "definitions": "The barrier for holes is the channel's valence edge less the insulator's, and that for electrons is the insulator's conduction edge less the channel's. By our own rule, the glass's valence edge passes over one filled level for every 20 anions, which in oxides usually puts it 0.2 to 0.7 eV under the highest, and with nitrogen can put it further. Its conduction edge passes over up to as many empty levels that are spread over fewer than ten atoms.", "run_times": ["r²SCAN and HSE06 on the channel's crystal in our DFT code (8 atoms): 8 s on 16 vCPUs (Intel Xeon).", "melt, quench and vibrations of the glass with PET-MAD, 6 runs (106 atoms): 2,243 to 2,583 s each on 4 vCPUs (AMD EPYC).", "r²SCAN relaxation of the glass in our DFT code, 6 runs (106 atoms): 162 to 880 s each on 16 vCPUs (AMD EPYC, Intel Xeon).", "levels of the glass in our DFT code, once with HSE06 and twice with dielectric-dependent PBE0, 6 runs (106 atoms): 302 to 674 s each on 16 vCPUs (AMD EPYC, Intel Xeon).", "melt and quench of the insulator on the channel with PET-MAD, 10 runs (282 atoms): 1,189 to 2,084 s each on 16 vCPUs (AMD EPYC).", "r²SCAN relaxation of the stack in our DFT code, 10 runs (378 atoms): 289 to 754 s each on 16 vCPUs (AMD EPYC, Intel Xeon)."]}